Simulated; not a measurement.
{"material": "rock-salt MgO with 2 Be for Mg in 16 formula units, with its cations in a quasi-random order, as a (001) film at 0% biaxial strain", "wanted": "its permittivity, soft modes and gap, as a capacitor's dielectric", "series": ["rock-salt MgO with n times 1 Be for Mg, with its cations in a quasi-random order, as a (001) film at 0% biaxial strain: the share changes", "rock-salt MgO with 2 Be for Mg in 16 formula units, with its cations in a quasi-random order, as a (001) film under biaxial strain: the strain changes", "rock-salt MgO with 2 Be for Mg in 16 formula units, with its cations in a quasi-random order, as a (hkl) film at 0% biaxial strain: the film's plane changes"], "method": "Plane-wave PAW DFT in VASP 6.6.1 (a patched build, r10), at 0 K and without spin, in a neutral periodic cell, Mg₁₄Be₂O₁₆. It has a cutoff of 600 eV, mostly the GW potentials, a correction for Pulay stress, and 16 k-points, moved a quarter of a step off Γ. Its cations' order is the one in that cell whose pair correlations are nearest to a random alloy's. The learned potential PET-MAD searched for distortions from 33 shaken starts, and PBEsol relaxed its lowest 2 minima and went on from the lowest. As each Be can leave its site in many ways, the stress-free cell at first had three searches, of which a later one replaced the first only if PBEsol put it 3 meV per formula unit lower. Each functional relaxed the atoms and the lattice itself, and went on downhill wherever a vibration at Γ was unstable, alone or with a strain, whose stiffness was taken from the learned potential. So only distortions with this cell's period were tried. PBEsol then relaxed the cell again from the lowest minimum of at least eight more searches, each four times as long as the first and from another seed. None ended in another form of this phase that was clearly lower. Lower forms may remain. The film is a bulk cell with no surfaces, which can stretch and shear out of its plane. Its strain is counted from the stress-free cell's lattice in the same functional, with the shear that its dopants' order gives it, and is positive in tension. Force constants are by central differences: along all 93 directions in PBEsol, and along the soft and polar ones (5 in r²SCAN+rVV10 and 13 in the LDA) in the others, with PBEsol's between the rest. Optical permittivities and Born charges are by perturbation theory, which VASP doesn't have for meta-GGAs. So each permittivity that is labelled r²SCAN+rVV10 has that functional's structure and forces, but PBEsol's optical part and Born charges on that structure. For fields of 1 MV/cm, the atoms are relaxed at fixed strain under the field's forces on their zero-field Born charges, with the symmetry that the field leaves. Gaps are on a finer mesh through Γ. A hybrid's is for the r²SCAN+rVV10 structure, as PBEsol's gap there plus the hybrid's change from it on a coarse mesh. The dielectric-dependent hybrid is PBE0 with its share of exact exchange set to 1 over PBEsol's mean optical permittivity there.", "definitions": "Permittivities are relative and at fixed strain, for one domain with classical ions at 0 K, and have no part from moving walls, hopping defects or carriers. a, b and c are the conventional axes of the ideal rock-salt structure, as this cell deforms them. Where it shears them, values along a, b and c are along the three perpendicular directions that lie nearest to them. A mean is a third of the trace. A numerical range is for every force constant being 0.1 eV/Å² stiffer or softer, and a permittivity is given as over a value where a direction that carries a dipole is too flat to resolve. The permittivity between two fields is the change in electric displacement over the change in field, each applied to the relaxed cell. An axis's soft mode is the lowest transverse vibration that gives at least a tenth of the ions' permittivity along it, or else the one that gives most. Where several give about a tenth, a slight change in the forces can change which that is. Even with no strain, a film's plane can split equal vibrations, and so their share. A negative frequency is an imaginary one. A polar distortion is one that allows a polarisation which the ions on their ideal sites wouldn't, and may be only a dopant's off-centring. Shifts are from the nearest ideal sites, less the anions' mean shift. Their polarisation has no part from the electrons, and includes that of the atoms that move around a dopant or vacancy, which isn't ferroelectricity. Space groups hold within 0.012 Å, and coordinations are Hoppe's effective ones. A cell's framework is the bonds of the cations on Mg's sites, up to 1.3 times each one's mean length. The cell counts as its phase while it keeps most of the ideal framework's bonds, gains few others, and keeps roughly its shape, so it may be tilted, distorted, or rebuilt around a dopant.", "known_errors": ["Against measurements, where the first method is judged by marks that were set beforehand. In these checks alone, a cell with any polar distortion counts as having a 1/ε of 0, since none of the measured crystals is ferroelectric.", "1/ε of rock-salt oxides at room temperature, in r²SCAN+rVV10, PBEsol and the LDA: 4 values are off by a mean 20%, 32% and 29%, or with signs −18%, −32% and −27% (mark 20%). That passes.", "1/ε between undoped oxides or their axes, in r²SCAN+rVV10, PBEsol and the LDA: 20 changes are off by 23%, 24% and 26% of their mean size (mark 50%); the sign is right in 20, 20 and 20 of 20 (mark 80%). That passes. Scored again afterwards, with each polar cell's own permittivity: 20 changes are off by 24%, 26% and 26% of their mean size; the sign is right in 20, 19 and 20 of 20.", "1/ε with doping or alloying, in rutile, perovskites and MgO, where Al in rutile has only a sign, in r²SCAN+rVV10, PBEsol and the LDA: 7 changes are off by 132%, 122% and 136% of their mean size (mark 50%); the sign is right in 8, 5 and 7 of 10 (mark 80%). That misses. Scored again afterwards, with each polar cell's own permittivity: 7 changes are off by 62%, 72% and 63% of their mean size; the sign is right in 8, 6 and 7 of 10.", "Anatase's soft mode under strain, with no measurement on strained rutile, in r²SCAN+rVV10, PBEsol and the LDA: 3 changes are off by 113%, 121% and 62% of their mean size (mark 50%); the sign is right in 3, 3 and 3 of 3 (mark 100%). That misses.", "The permittivity in a field has no check against measurements for such oxides.", "Undoped oxides' soft modes at room temperature, in r²SCAN+rVV10, PBEsol and the LDA: 11 values are off by a mean 17%, 27% and 15%, or with signs −14%, −27% and −9% (mark 15%). That misses.", "Lattice constants from rutile to RuO₂, IrO₂ and SnO₂, in r²SCAN+rVV10, PBEsol and the LDA: 6 changes are off by 10%, 17% and 16% of their mean size (mark 20%); the sign is right in 6, 6 and 6 of 6 (mark 100%). That passes.", "Undoped oxides' lattice constants at room temperature, in r²SCAN+rVV10, PBEsol and the LDA: 12 values are off by a mean 0.2%, 0.3% and 1.2%, or with signs −0.2%, −0.3% and −1.2% (mark 0.5%). That passes.", "Undoped oxides' optical permittivity, which for the first method is PBEsol's on its structure, in r²SCAN+rVV10, PBEsol and the LDA: 7 values are off by a mean 15%, 16% and 15%, or with signs 15%, 16% and 15% (mark 10%). That misses.", "Undoped oxides' gaps, mostly optical ones, in HSE06, the dielectric-dependent hybrid, r²SCAN+rVV10, PBEsol and the LDA: 18 values are off by a mean 8%, 6%, 29%, 42% and 40%, or with signs −2.6%, 3.0%, −29%, −42% and −40% (mark 10%); 11 changes are off by 38%, 20%, 38%, 48% and 43% of their mean size (mark 50%); the sign is right in 10, 11, 10, 9 and 10 of 11 (mark 80%). That passes.", "Measured films of about Mg₁₃Be₃O₁₆ have a permittivity of 18 (Lee and others), nearly twice MgO's, which this method misses: r²SCAN+rVV10 gives about 9.6, against MgO's 9.5.", "A finer k-mesh moved a soft mode's force constant by up to 0.1 eV/Å² in rutile, anatase and SrTiO₃, which is about 3% of a permittivity of 100, and 30% of one of 1,000. Equivalent axes can differ by as much. Four cases were repeated whole on finer meshes, which moved their gaps by under 1%.", "In the first 63 repeats in Quantum ESPRESSO, with other potentials, PBEsol's 1/ε differed by a median 3%. Soft crystals differed more: KTaO₃'s permittivity was about 330 here and 2,500 there, and BaO's 109 and 75.", "A doped cell is one arrangement, and not an average over them. So the arrangement, and the cell's shape, can decide the sign of a change, and of a trend with the share.", "The learned potential slightly favours polar forms. Of the first 135 cells that were searched again from another seed, two ended lower, by 1 and 4 meV per formula unit. "], "static_permittivity_normal_to_the_film": {"r²SCAN+rVV10": 9.44, "PBEsol": 10.1, "LDA": 9.59}, "static_permittivity_along_a_b_c": {"r²SCAN+rVV10": [10.2, 9.44, 9.44], "PBEsol": [10.9, 10.1, 10.1], "LDA": [10.3, 9.6, 9.59]}, "mean_static_permittivity": {"r²SCAN+rVV10": 9.7, "PBEsol": 10.3, "LDA": 9.85}, "principal_static_permittivities": {"r²SCAN+rVV10": [9.14, 9.75, 10.2], "PBEsol": [9.72, 10.4, 10.9], "LDA": [9.2, 9.99, 10.3]}, "optical_permittivity_along_a_b_c": {"PBEsol on the r²SCAN+rVV10 structure": [3.2, 3.18, 3.18], "PBEsol": [3.22, 3.2, 3.2], "LDA": [3.16, 3.14, 3.14]}, "normal to the film": {"static_permittivity's_numerical_range": {"r²SCAN+rVV10": [9.38, 9.5], "PBEsol": [10.0, 10.1], "LDA": [9.53, 9.65]}, "permittivity_between_fields_of_±1_MV_per_cm": {"r²SCAN+rVV10": 9.45, "PBEsol": 10.1, "LDA": 9.58}, "polarisation_gained_in_each_field_uC_per_cm2": {"r²SCAN+rVV10": [0.75, 0.75], "PBEsol": [0.8, 0.81], "LDA": [0.76, 0.76]}, "energy_stored_in_each_field_J_per_cm3": {"r²SCAN+rVV10": [0.37, 0.38], "PBEsol": [0.4, 0.41], "LDA": [0.38, 0.38]}}, "soft_mode_along_a_b_c_per_cm": {"r²SCAN+rVV10": [409, 459, 459], "PBEsol": [388, 440, 440], "LDA": [398, 462, 462]}, "its_share_of_the_ions'_permittivity": {"r²SCAN+rVV10": [0.38, 0.13, 0.12], "PBEsol": [0.34, 0.13, 0.13], "LDA": [0.17, 0.14, 0.14]}, "the_cell's_lowest_and_highest_optical_vibration_per_cm": {"PBEsol": [197, 843]}, "gap_eV": {"r²SCAN+rVV10": 5.5, "PBEsol": 4.46, "LDA": 4.85, "HSE06": 6.44, "dielectric-dependent hybrid": 7.84}, "dielectric-dependent_hybrid's_share_of_exact_exchange": 0.314, "space_group": {"r²SCAN+rVV10": "Cm, with a polar distortion", "PBEsol": "Cm, with a polar distortion", "LDA": "Cm, with a polar distortion"}, "a_b_c_A": {"r²SCAN+rVV10": [4.179, 4.163, 4.163], "PBEsol": [4.199, 4.185, 4.185], "LDA": [4.144, 4.135, 4.135]}, "angles_deg": {"r²SCAN+rVV10": [90.6, 89.9, 90.1], "PBEsol": [90.6, 89.9, 90.1], "LDA": [90.5, 89.9, 90.1]}, "volume_per_formula_unit_A3": {"r²SCAN+rVV10": 18.11, "PBEsol": 18.38, "LDA": 17.71}, "mean_polar_shift_of_Mg_along_a_b_c_A": {"r²SCAN+rVV10": [0.011, -0.026, 0.026], "PBEsol": [0.012, -0.027, 0.027], "LDA": [0.01, -0.025, 0.025]}, "polarisation_of_the_ions'_shifts_by_formal_charges_uC_per_cm2": {"r²SCAN+rVV10": 19.7, "PBEsol": 19.2, "LDA": 18.8}, "as_a_film": {"normal_along_a_b_c": [0.0, 0.01, 1.0], "mean_stress_in_the_plane_GPa": {"r²SCAN+rVV10": 0.0, "PBEsol": 0.0, "LDA": 0.0}, "energy_over_the_stress-free_cell_meV_per_formula_unit": {"r²SCAN+rVV10": 0.0, "PBEsol": 0.0, "LDA": 0.0}}, "what_explains_them_in_r²SCAN+rVV10": {"by_element": {"Be": {"mean_bond_A": 1.627, "shortest_bond_A": 1.595, "coordination": 3.0, "largest_shift_A": 0.78, "mean_PBEsol_born_charge_along_a_b_c_e": [1.98, 1.93, 1.93]}, "Mg": {"mean_bond_A": 2.083, "shortest_bond_A": 1.988, "coordination": 5.9, "largest_shift_A": 0.12, "mean_PBEsol_born_charge_along_a_b_c_e": [1.96, 1.97, 1.97]}, "O": {"largest_shift_A": 0.2, "mean_PBEsol_born_charge_along_a_b_c_e": [-1.97, -1.96, -1.96]}}, "framework's_bonds": {"ideal": 96, "lost": 6, "new": 0}, "valence_edge": {"over_the_mean_potential_at_the_oxygen_cores_eV": 121.52, "elements'_shares": {"O": 0.97}}, "conduction_edge": {"over_the_mean_potential_at_the_oxygen_cores_eV": 127.02, "elements'_shares": {"O": 0.5, "Mg": 0.39, "Be": 0.11}}}, "changes": {"from": "rock-salt MgO with 2 Be for Mg in 16 formula units, with its cations in a quasi-random order, stress-free", "1000 over the mean static permittivity": {"r²SCAN+rVV10": -0.1, "PBEsol": 0.0, "LDA": 0.1, "methods_agree_on_the_sign": "too close to tell"}, "the gap, in eV": {"r²SCAN+rVV10": 0.0, "PBEsol": 0.0, "LDA": 0.0, "HSE06": 0.0, "dielectric-dependent hybrid": 0.0, "methods_agree_on_the_sign": "too close to tell"}}, "r²SCAN+rVV10_structure": {"cell_A": [[4.179, 4.139, 4.144], [4.175, 4.183, -4.183], [-4.184, 4.187, -4.187]], "fractional_positions": {"Be": "0.2500 0.9131 0.7530; 0.2500 0.2360 0.9048", "Mg": "0.0105 0.2545 0.2494; 0.0047 0.0066 0.0034; 0.9932 0.7413 0.7576; 0.9979 0.5020 0.4915; 0.5022 0.2499 0.7437; 0.2500 0.4977 0.2441; 0.2500 0.7477 0.4961; 0.4895 0.0150 0.4889; 0.7444 0.0082 0.2527; 0.7611 0.2508 0.5107; 0.7556 0.5026 0.7582; 0.4953 0.7612 0.2487; 0.5068 0.4845 0.0145; 0.7388 0.7619 0.9996", "O": "0.0232 0.9882 0.5287; 0.0133 0.2557 0.7624; 0.9814 0.5203 0.9993; 0.4868 0.0190 0.9992; 0.2500 0.9929 0.2591; 0.5038 0.5042 0.5055; 0.9962 0.7580 0.2517; 0.2500 0.4752 0.7656; 0.2500 0.2621 0.4909; 0.5186 0.2517 0.2679; 0.7520 0.0035 0.7554; 0.4768 0.7614 0.7555; 0.2500 0.7614 0.9827; 0.7480 0.5055 0.2534; 0.7521 0.2529 0.0039; 0.7479 0.7550 0.5018"}}, "run_times": ["a search with the learned potential PET-MAD, 11 runs (32 atoms): 86 to 310 s each on 16 vCPUs (AMD EPYC, Intel Xeon).", "a search with the learned potential PET-MAD, 9 runs (32 atoms): 117 to 192 s each on 32 vCPUs (AMD EPYC, Intel Xeon).", "PBEsol relaxation in VASP, 12 runs (32 atoms): 63 to 134 s each on 32 vCPUs (AMD EPYC, Intel Xeon).", "PBEsol forces on displaced atoms in VASP, 22 runs (32 atoms): 297 to 669 s each on 32 vCPUs (AMD EPYC, Intel Xeon).", "r²SCAN+rVV10 relaxation in VASP, 2 runs (32 atoms): 463 to 678 s each on 32 vCPUs (AMD EPYC).", "PBEsol permittivity and Born charges by perturbation theory in VASP, 4 runs (32 atoms): 256 to 386 s each on 32 vCPUs (AMD EPYC).", "r²SCAN+rVV10 forces on displaced atoms in VASP, 6 runs (32 atoms): 284 to 458 s each on 32 vCPUs (AMD EPYC, Intel Xeon).", "r²SCAN+rVV10 relaxation under constant forces in VASP, 4 runs (32 atoms): 295 to 460 s each on 32 vCPUs (AMD EPYC, Intel Xeon).", "PBEsol relaxation under constant forces in VASP, 4 runs (32 atoms): 68 to 160 s each on 32 vCPUs (AMD EPYC, Intel Xeon).", "LDA relaxation in VASP, 2 runs (32 atoms): 86 to 135 s each on 32 vCPUs (AMD EPYC, Intel Xeon).", "LDA forces on displaced atoms in VASP, 10 runs (32 atoms): 53 to 265 s each on 32 vCPUs (AMD EPYC, Intel Xeon).", "LDA permittivity and Born charges by perturbation theory in VASP, 2 runs (32 atoms): 261 to 288 s each on 32 vCPUs (AMD EPYC).", "LDA relaxation under constant forces in VASP, 4 runs (32 atoms): 68 to 106 s each on 32 vCPUs (AMD EPYC, Intel Xeon).", "r²SCAN+rVV10 levels on a fine mesh in VASP (32 atoms): 136 s on 32 vCPUs (AMD EPYC).", "PBEsol levels on a fine mesh in VASP, 3 runs (32 atoms): 76 to 129 s each on 32 vCPUs (AMD EPYC, Intel Xeon).", "LDA levels on a fine mesh in VASP (32 atoms): 65 s on 32 vCPUs (AMD EPYC).", "HSE06 single point in VASP, 2 runs (32 atoms): 399 to 499 s each on 32 vCPUs (AMD EPYC).", "dielectric-dependent hybrid single point in VASP (32 atoms): 471 s on 32 vCPUs (AMD EPYC)."]}